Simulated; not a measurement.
{"formula": "BaTiSi3O9", "space_group": "P-6c2", "property": "surface energy and band edges", "of": {"face": "(1 0 -1 2)", "terminations": ["O, with O at 0.95 Å and O at 1.35 Å beneath it as cut", "O, with Si at 1.55 Å beneath it as cut"]}, "method": {"name": "r²SCAN on a slab, with HSE06 for the band edges that are marked so", "program": "dft", "known_error": "We haven't tested such a face's values against measurement."}, "notes": ["The cut isn't flat, but goes round some atoms.", "The slab's two sides differ, so its energy and stress are their means, and any pair of numbers is in the order of the terminations.", "The slab is bare and stoichiometric. A learned potential (PET-OMat) chose its cut and starting positions, from which r²SCAN relaxed it, with its middle held. A reconstruction may have been missed.", "The remaining notes are on the crystal's structure and ground state.", "In a wide-gap oxide of Ti, V, Nb, Ta, Mo or W, the gap in r²SCAN is typically 0 to 15% below the measured edge of absorption, by our tests."], "caution": "Some of these results are doubtful; see the notes after them.", "values": {"mean_surface_energy_J_per_m2": 1.25, "ionisation_energy_eV": null, "electron_affinity_eV": null, "mean_tensile_surface_stress_averaged_over_directions_N_per_m": 0.6, "outer_atoms_move_out_from_slab_middle_A": [{"O": -0.09}, {"O": -0.08}]}, "structure": {"cell": {"a": 6.653, "c": 9.797}, "sites": [["Ba", "2a", 0, 0, 0], ["Ti", "2c", "1/3", "2/3", 0], ["Si", "6k", 0.448, 0.0443, 0.25], ["O", "6k", 0.4123, 0.2722, 0.25], ["O", "12l", 0.0969, 0.4211, 0.1131]], "relaxed_in": "r²SCAN", "starting_structure": "a measured one from the Crystallography Open Database", "slab": {"atoms": 140, "thickness_A": 18.7, "surface_cell": {"a": 6.65, "b": 15.13, "gamma": 90.0}}}, "ground_state": {"method": "r²SCAN", "program": "dft", "energy_above_hull_meV_per_atom": 0, "magnetic_order": "none"}, "notes_on_the_results": {"notes": ["Once relaxed, the slab seems to have an electric field inside, which tilts its levels from one face to the other. So its levels are unreliable, and aren't given as values.", "Relaxing moves Ba atoms by up to 1.9 Å, so the values are of a face that has rearranged, and may no longer end as it was cut.", "The slab has a gap of at most 0.2 eV, because its faces have states of their own or charge passes between them. Moments or a larger reconstruction could widen the gap and lower the energy.", "The cut breaks 6.0 Ba–O (2.77 Å) and 6.0 Ti–O (1.95 Å) bonds per nm², besides 6.0 Ba–O (3.44 Å) contacts, for the two new faces together."]}, "run_times": {"this_property": ["The learned potential PET-OMat, first guess at the structure, which DFT may not use (28 atoms): 10 s on 4 vCPUs (AMD EPYC).", "The learned potential PET-OMat, screening and relaxations of candidate slabs, 5 runs: from 3.6 min (at most 128 atoms, 1 face) to 13 min (at most 128 atoms, 9 faces) on 16 vCPUs, summing to 37 min.", "r²SCAN single point, 19 runs: from 17 s (56 atoms, 24 k-points) to 16 min (168 atoms, 45 k-points, cell with vacuum) on 16 vCPUs (AMD EPYC), summing to 63 min.", "r²SCAN single point, 5 runs (28 atoms): from 32 s (40 k-points) to 4.9 min (648 k-points) on 4 vCPUs, summing to 8.7 min.", "r²SCAN relaxation in a fixed cell, 4 runs (cell with vacuum): from 84 s (84 atoms, 6 k-points, 7 steps) to 3.8 min (140 atoms, 6 k-points, 8 steps) on 16 vCPUs (AMD EPYC), summing to 11 min.", "r²SCAN single point with band energies, 2 runs (bands at 14 k-points, cell with vacuum): 5.5 min (140 atoms, 10 k-points) and 5.7 min (168 atoms, 15 k-points) on 16 vCPUs (AMD EPYC).", "r²SCAN single point with band energies, 2 runs (28 atoms, bands at 1 k-point): 18 s (48 k-points) and 19 s (18 k-points) on 4 vCPUs (AMD EPYC).", "HSE06 single point with band energies (28 atoms, 18 k-points, bands at 1 k-point): 19 s on 16 vCPUs (AMD EPYC).", "HSE06 single point, 2 runs (6 k-points, cell with vacuum): 40 min (84 atoms) and 52 min (112 atoms) on 32 vCPUs (AMD EPYC).", "Together these used 82 vCPU-hours.", "These runs were for 5 cuts of its faces together."]}}